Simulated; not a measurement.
{"formula": "Sc8CO4N3", "space_group": "R-3m", "property": "relaxed structure and formation energy", "method": {"name": "r²SCAN", "program": "dft", "known_error": "On compounds other than oxides and halides in our tests, it missed measured formation enthalpies by 0.06 eV per atom and volumes by 1.6% on average. Its competing phases and elements may have used any of our builds. Put on one zero, their energies agreed within 0.13 meV per atom in nine of ten, but about one magnetic run in fifty ended in another state."}, "notes": ["A learned potential took the relaxation's first steps, and DFT finished it. No distortion of lower symmetry was looked for, except any that an order of spins or orbitals brings, so the crystal may be unstable against one.", "The hull is built from a list of measured and predicted phases of these elements, in the same method. Most of those were relaxed by a learned potential and then loosely by DFT, which in a few left the potential's cell as it was.", "In our tests the cohesive energies of 22 transition metals missed by 0.4 eV per atom on average, and a compound carries its elements' errors in proportion.", "The states at the Fermi level are averaged over about 0.1 eV.", "A label such as Sc1 counts that element's sites, in the structure's order.", "The formation energy is relative to hcp Sc (ferromagnetic in r²SCAN, unlike the real metal; the moments lower that metal by about 40 meV per Sc atom), graphite, O₂ molecules and N₂ molecules.", "Our list of phases has no other structure of this formula, so none was compared."], "values": {"formation_energy_eV_per_atom": -2.627, "energy_above_hull_meV_per_atom": 1, "cohesive_energy_eV_per_atom": 6.73, "band_gap_eV": 0.0, "states_at_fermi_level_per_eV_per_atom": 0.24, "unenhanced_sommerfeld_coefficient_mJ_per_K2_per_mol_of_atoms": 0.58, "density_g_per_cm3": 4.37, "volume_Å3_per_atom": 11.34, "magnetic_order": "none", "dimensions_of_bonding": 3, "is_polar": false, "nearest_neighbours_Å": {"Sc–C": 2.21, "Sc–N": 2.21, "Sc–O": 2.28}, "neighbours": {"Sc1": "3 N at 2.21 Å and 3 O at 2.28 Å [ScN₃O₃ octahedron]", "Sc2": "1 C at 2.21 Å, 2 N at 2.22 Å and 3 O at 2.28 Å [ScCN₂O₃ octahedron]", "C": "6 Sc at 2.21 Å", "O1": "6 Sc at 2.28 Å", "O2": "6 Sc at 2.28 Å", "N": "6 Sc (2 at 2.21 and 4 at 2.22 Å)"}, "shortest_distances_of_other_pairs_Å": {"Sc–Sc": 3.09}, "lowest_mixture_of_other_formulas": [{"formula": "Sc8O3N5", "space_group": "R-3m", "share_of_atoms": 0.5, "formation_energy_eV_per_atom": -2.645, "structure_is_by_analogy": true}, {"formula": "Sc3CO2", "space_group": "Immm", "share_of_atoms": 0.375, "formation_energy_eV_per_atom": -2.558, "structure_is_from": "Alexandria"}, {"formula": "Sc2ON", "space_group": "R-3m", "share_of_atoms": 0.125, "formation_energy_eV_per_atom": -2.767, "structure_is_by_analogy": true}], "energy_above_that_mixture_meV_per_atom": 1}, "structure": {"cell": {"a": 6.351, "c": 15.585}, "sites": [["Sc", "6c", 0, 0, 0.254], ["Sc", "18h", 0.1662, 0.8338, 0.0799], ["C", "3a", 0, 0, 0], ["O", "3b", 0, 0, 0.5], ["O", "9d", 0.5, 0, 0.5], ["N", "9e", 0.5, 0, 0]], "relaxed_in": "r²SCAN", "before_relaxation": {"source": "a guess, made by putting other elements into another crystal's structure, and relaxing or resizing it with learned potentials", "space_group": "R-3m", "cell": {"a": 6.335, "c": 15.575}, "sites": [["Sc", "6c", 0, 0, 0.2545], ["Sc", "18h", 0.1659, 0.8341, 0.0795], ["C", "3a", 0, 0, 0], ["O", "3b", 0, 0, 0.5], ["O", "9d", 0.5, 0, 0.5], ["N", "9e", 0.5, 0, 0]]}}, "notes_on_the_results": {"notes": ["Through its 3 O and 3 N, Sc1 shares edges with 12 Sc, and corners with 6 Sc (Sc–N/O–Sc 180°). Through its 1 C, 3 O and 2 N, Sc2 shares edges with 12 Sc, and corners with 6 Sc (Sc–C/N/O–Sc 180°).", "The relaxed crystal is itself among the listed phases, one built by analogy with a form of Ce₈CO₄N₃.", "No lower state came from starting with parallel spins."]}, "run_times": {"relaxation_and_ground_state": ["The learned potential PET-MAD, first guess at the structure, which DFT may not use (16 atoms): 16 s on 4 vCPUs (Intel Xeon).", "r²SCAN single point, 4 runs (16 atoms): from 9 s (4×4×4 k-mesh, spin-polarised) to 22 s (6×6×6 k-mesh, spin-polarised, light settings) on 4 vCPUs (AMD EPYC), summing to 59 s.", "r²SCAN single point (16 atoms, 11×11×11 k-mesh): 15 s on 16 vCPUs (AMD EPYC).", "r²SCAN relaxation (16 atoms, 6×6×6 k-mesh, 5 steps): 13 s on 16 vCPUs (AMD EPYC).", "r²SCAN single point with band energies (16 atoms, 6×6×6 k-mesh, bands at 162 k-points): 14 s on 16 vCPUs (AMD EPYC).", "Together these used 16 vCPU-minutes."]}}